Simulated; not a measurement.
{"formula": "CdCr2O4", "space_group": "Fd-3m", "property": "the electronic and static permittivities, Born charges and optical vibrations at Γ", "method": {"name": "the dielectric response, starting from the crystal as relaxed in revPBE+D3", "program": "our DFT code", "run_in": "revPBE+D3", "as_run": ["Our DFT code calculated the response to a field and the vibrations at Γ by perturbation theory in revPBE+D3, for the relaxed crystal, in its magnetic order and averaged over that order's domains."], "by_quantity": ["birefringence: revPBE+D3, of the electrons alone, at long wavelengths; in size", "refractive index: revPBE+D3, of the electrons alone, at long wavelengths"], "in_general": "Perturbation theory gives the electronic permittivity and, except in most magnets, the Born charges. Where it can't take the ground state's functional, another stands in. Harmonic vibrations give the ions' part. Against measurements, r²SCAN's electronic permittivity was typically 5% off (HSE06's 2%), at worst 31% high or 66% low, and the top frequency 3%. Across 120 crystals, r²SCAN's static permittivity was typically 4% off below 20, and 21% above. Our DFT code gives the electrons' response and force constants. A repeat uses VASP. Our own scripts take slopes where runs give only forces or Berry phases, impose symmetry and sum rules, find the modes, and apply Gonze and Lee's formulas."}, "notes": ["Our DFT code calculated the response to a field and the vibrations at Γ by perturbation theory in revPBE+D3, for the relaxed crystal, in its magnetic order and averaged over that order's domains."], "values": {"electronic_permittivity": 6.01, "static_permittivity": 11.8, "refractive_index": 2.452, "birefringence": 0, "lowest_optical_vibration_at_Γ_in_cm⁻¹": 128, "highest_vibration_at_Γ_without_the_longitudinal_shift_in_cm⁻¹": 662, "highest_vibration_at_Γ_with_the_longitudinal_shift_in_cm⁻¹": 662}, "structure": {"origin_choice": 2, "cell": {"a": 8.631}, "sites": [["Cd", "8a", 0.125, 0.125, 0.125], ["Cr", "16d", 0.5, 0.5, 0.5], ["O", "32e", 0.2685, 0.2685, 0.2685]], "relaxed_in": "revPBE+D3", "starting_structure": "a measured one from the Crystallography Open Database"}, "notes_on_the_results": {"notes": ["Electronic permittivity ε∞, with the ions held: 6.01. Well below the gap and above the vibrations, the mean gives a refractive index of 2.452.", "Born charges in e, as means over directions: Cd +2.40, Cr +3.04 (principal values +2.22, +2.22 and +4.67), O −2.12.", "Static permittivity, with the ions free and the cell held: 11.8. Of the 5.75 that the ions add to the mean, 3.89 comes from the vibration at 439 cm⁻¹ (kinetic energy 66% O and 34% Cr), 0.92 from that at 136 cm⁻¹ (49% Cd, 33% Cr and 18% O) and 0.49 from that at 335 cm⁻¹ (81% Cr). The polar vibrations' mean frequency, weighted by what each adds and taken over inverse squares, is 276 cm⁻¹.", "Optical vibrations at Γ, without the longitudinal shift, in cm⁻¹: 128 (×3), 136* (×3), 188 (×3), 273 (×2), 335* (×3), 385 (×3), 399 (×3), 418, 420 (×2), 433 (×2), 439* (×3), 470 (×3), 569 (×3), 578* (×3), 636, 662. Those marked * are infrared-active. The lowest one's kinetic energy is 96% Cd, and the highest one's 100% O. With the field that a long polar wave brings, the polar vibrations reach 634 cm⁻¹ at most, so the highest frequency is still the 662 of one that isn't polar."]}, "run_times": {"this_calculation": ["Our DFT code, revPBE+D3 DFPT Γ-point phonons, permittivity and Born charges with their ground state (28 atoms, 75 k-points, 144-point k-mesh for the field's response in a reduced basis, spin-polarised): 36 min on 16 vCPUs (Intel Xeon)."]}}